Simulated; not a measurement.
{"formula": "Ti5Bi2", "space_group": "C2/m", "property": "Bader charges", "method": {"name": "r²SCAN, with Bader's analysis of the density", "program": "our DFT code", "known_error": "In our tests on over 100 crystals, our DFT code's and VASP's mean charges of an element differed by 0.01 e in the median, and by about 0.3 e at most, in perchlorates, where our DFT code's match a calculation with all the electrons."}, "notes": ["Sites are numbered by element in the order of the structure's list, and are given only where an element's atoms differ by 0.05 e or more.", "A Bader charge is not an oxidation state: in a salt it's usually smaller, and in an alloy it also counts how the atoms share the space.", "Our own script averages the atoms' charges, and gives any maximum of the density on a bond between two like atoms of a non-metal or metalloid to those atoms.", "Electrons between the atoms, as in an electride, count as an atom's unless the density has a maximum there.", "The values leave out spin–orbit coupling.", "The remaining notes are on the crystal's structure and ground state.", "r²SCAN can give a metal moments that are too large, or that the real one lacks, and can choose the wrong order."], "structure": {"cell": {"a": 9.838, "b": 3.748, "c": 7.275, "beta": 96.22}, "sites": [["Ti", "2a", 0, 0, 0], ["Ti", "4i", 0.14, 0, 0.4242], ["Ti", "4i", 0.3004, 0, 0.867], ["Bi", "4i", 0.4151, 0, 0.2749]], "relaxed_in": "r²SCAN", "starting_structure": "a calculated one from the Alexandria database"}, "values": {"mean_charges_e": {"Ti": 0.53, "Bi": -1.34}, "charges_of_unlike_sites_e": {"Ti1": 0.46, "Ti2": 0.56, "Ti3": 0.54}, "mean_basin_volumes_Å3": {"Ti": 15.1, "Bi": 28.8}}, "ground_state": {"method": "r²SCAN", "program": "our DFT code", "energy_above_hull_meV_per_atom": 48, "magnetic_order": "antiferromagnetic"}, "run_times": {"this_property": ["Our DFT code, r²SCAN single point with Bader charges (14 atoms, 384 k-points, spin-polarised): 3.0 min on 16 vCPUs (AMD EPYC)."]}}